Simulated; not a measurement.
{"formula": "YHfF7", "space_group": "P2_1", "property": "Seebeck coefficient against doping and temperature", "of": {"carriers": "electrons"}, "method": {"name": "Boltzmann equation at a constant relaxation time, on HSE06's bands with spin–orbit coupling, as our own script fitted them to its levels and r²SCAN's", "program": "The DFT code and BoltzTraP2 26.3.1", "known_error": "In our only tests with gaps over 1 eV in r²SCAN, on three oxides and TiCoSb, whose gaps reach 2.2 eV, it fell short of all 14 measured coefficients, typically by a third."}, "notes": ["BoltzTraP2 interpolated the bands from 64 k-points that symmetry leaves distinct, and misses further points near the edges by about 1 meV.", "Each mass is that of one parabolic band with as many electrons and the same conductivity or Seebeck coefficient.", "While one sign of carrier conducts, the coefficient depends on how the relaxation time changes with energy, and not on its length. The second set of values has scattering in proportion to the density of states, which in doped crystals missed measurements by more, nearly always falling short, and sometimes had the wrong sign.", "The highest power factor is sought among the dopings of 10¹⁷ to 10²¹ per cm³ that give the coefficient the carriers' own sign, and leave the Fermi level within 0.5 eV of the gap.", "Doping only moves the Fermi level in the static crystal's bands, which is crude at 10²¹ per cm³. Phonon drag and polarons are left out, and whether the crystal can be so doped or so heated isn't calculated.", "The remaining notes are on the crystal's structure and ground state.", "The gap of a halide in r²SCAN is typically 25 to 35% too narrow, by our tests."], "caution": "Some of these results are doubtful; see the notes after them.", "values": {"net_doping_per_cm3": [1e+18, 1e+19, 1e+20, 1e+21], "seebeck_coefficient_microvolt_per_K": {"300 K": [-621, -424, -232, -82], "600 K": [-710, -512, -315, -131], "900 K": [-755, -557, -359, -166]}, "seebeck_coefficient_with_scattering_by_density_of_states_microvolt_per_K": {"300 K": [-560, -362, -174, -32], "600 K": [-649, -451, -255, -75], "900 K": [-703, -505, -308, -116]}, "seebeck_coefficient_by_axis_microvolt_per_K": {"best conducting": {"300 K": [-623, -425, -233, -82], "600 K": [-711, -513, -317, -132], "900 K": [-756, -558, -360, -166]}, "second": {"300 K": [-625, -427, -235, -83], "600 K": [-712, -513, -317, -130], "900 K": [-755, -557, -359, -164]}, "third": {"300 K": [-562, -364, -170, -34], "600 K": [-657, -459, -264, -101], "900 K": [-739, -541, -346, -175]}}, "conductivity_over_relaxation_time_1e18_per_ohm_m_s": {"300 K": [0.013, 0.12, 1.2, 9.9], "600 K": [0.0095, 0.095, 0.93, 7.6], "900 K": [0.0064, 0.064, 0.63, 5.3]}, "conductivity_over_relaxation_time_by_axis_1e18_per_ohm_m_s": {"best conducting": {"300 K": [0.019, 0.19, 1.8, 15], "600 K": [0.014, 0.14, 1.4, 12], "900 K": [0.0097, 0.097, 0.96, 8.1]}, "second": {"300 K": [0.017, 0.17, 1.7, 14], "600 K": [0.013, 0.13, 1.3, 11], "900 K": [0.0092, 0.092, 0.9, 7.6]}, "third": {"300 K": [0.0015, 0.015, 0.13, 0.5], "600 K": [0.00071, 0.007, 0.065, 0.38], "900 K": [0.00041, 0.004, 0.039, 0.29]}}, "fermi_level_above_the_conduction_band_bottom_eV": {"300 K": [-0.12, -0.06, 0.0, 0.11], "600 K": [-0.31, -0.19, -0.07, 0.08], "900 K": [-0.53, -0.35, -0.17, 0.03]}, "conductivity_mass_in_electron_masses": {"300 K": [2.2, 2.3, 2.3, 2.9], "600 K": [3.0, 3.0, 3.0, 3.7], "900 K": [4.4, 4.4, 4.5, 5.3]}, "seebeck_mass_in_electron_masses": {"300 K": [2.7, 2.7, 2.7, 2.9], "600 K": [2.7, 2.7, 2.7, 2.5], "900 K": [2.5, 2.5, 2.5, 2.4]}, "highest_power_factor_over_relaxation_time_1e10_W_per_m_K2_s": {"300 K": 7.9, "600 K": 14, "900 K": 15}, "doping_at_that_power_factor_per_cm3": {"300 K": 4e+20, "600 K": 5e+20, "900 K": 7e+20}, "seebeck_coefficient_at_that_power_factor_microvolt_per_K": {"300 K": -140, "600 K": -178, "900 K": -191}, "gap_of_these_bands_eV": 9.15}, "structure": {"cell": {"a": 6.021, "b": 5.748, "c": 8.196, "beta": 103.04}, "sites": [["Y", "2a", 0.153, 0, 0.1872], ["Hf", "2a", 0.3154, 0.9922, 0.7256], ["F", "2a", 0.04, 0.2955, 0.0186], ["F", "2a", 0.0686, 0.2299, 0.7086], ["F", "2a", 0.0999, 0.7222, 0.7089], ["F", "2a", 0.2662, -0.0019, 0.4767], ["F", "2a", 0.3629, 0.9898, 0.9748], ["F", "2a", 0.4395, 0.2535, 0.2655], ["F", "2a", 0.4337, 0.729, 0.2546]], "relaxed_in": "r²SCAN", "starting_structure": "a calculated one from the Materials Project"}, "ground_state": {"method": "r²SCAN", "program": "dft", "energy_above_hull_meV_per_atom": 14, "magnetic_order": "none"}, "notes_on_the_results": {"notes": ["The bands are r²SCAN's, corrected by a fit to HSE06's own levels at 36 k-points. Near the edges the fit misses a point that is left out of it by about 6 meV, on average.", "The bands have a gap of 9.15 eV, against a gap of 7.55 eV in r²SCAN with spin–orbit coupling.", "Within 0.3 eV of their bottom, the conduction bands have minima at Γ (one valley) and at the zone-boundary point k = (0, 0, 0.5) (one valley, 0.08 eV higher). Here k is in the reciprocal axes of the conventional cell. Valleys with a barrier of under 15 meV between them count as one.", "The values without an axis are for grains of all orientations side by side. In so low a symmetry the axes are the conductivity's principal ones, which are found anew at each doping and temperature. It can conduct under 5% as well along the third as it does at best, so the coefficient there is of little use."]}, "run_times": {"this_property": ["r²SCAN+SOC single point with band energies, 3 runs (18 atoms, 36 k-points): from 26 s (bands at 6 k-points) to 87 s (bands at 55 k-points) on 16 vCPUs (Intel Xeon), summing to 2.8 min.", "Gaussian-process model of a hybrid's correction to the bands, 3 runs: 1 to 2 s each on 4 vCPUs (Intel Xeon), summing to 4 s.", "HSE06+SOC single point with band energies, 2 runs (18 atoms, 12 k-points, light settings): 4.3 min (bands at 12 k-points) and 9.5 min (bands at 18 k-points) on 16 vCPUs (Intel Xeon).", "BoltzTraP2, band interpolation and Boltzmann transport (18 atoms, 46 bands, 64 irreducible k-points): 9 s on 4 vCPUs (Intel Xeon).", "BoltzTraP2, band interpolation and search for valleys (18 atoms, 46 bands, 64 irreducible k-points): 3 s on 4 vCPUs (Intel Xeon).", "Together these used 4.4 vCPU-hours."]}}